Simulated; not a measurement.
{"formula": "ScGe", "space_group": "Cmcm", "property": "dilute substitutional solute", "of": {"solute": "Ga"}, "method": {"name": "r²SCAN supercell, relaxed in a fixed cell and corrected for its strain", "program": "dft", "known_error": "In pure non-magnetic metals, plain r²SCAN missed 22 measured heats of solution by 0.13 eV on average and up to 0.5, 32 changes of volume by 0.6 Å³ and up to 3.8, with transition metals' the worst, and 18 bindings with a vacancy by 0.07 eV and up to 0.2, and all three heats at saturation were 0.3 to 0.7 eV too high; no compound was checked."}, "notes": ["One atom of Ga took the place of one of Ge or Sc in a supercell of 48 atoms that repeats every 10.1 Å, and the atoms were relaxed in the fixed cell. Each of two unlike sites was calculated."], "structure": {"cell": {"a": 4.013, "b": 10.085, "c": 3.768}, "sites": [["Sc", "4c", 0, 0.1364, 0.25], ["Ge", "4c", 0, 0.4102, 0.25]], "relaxed_in": "r²SCAN", "starting_structure": "a calculated one from the Materials Project"}, "values": {"replaces": "Ge", "heat_of_solution_from_its_element_eV": -0.4, "chemical_potential_of_the_replaced_atom_for_that_heat_from_its_element_eV": -0.61, "heat_of_solution_at_saturation_eV": 0.08, "change_of_volume_Å3_per_solute_atom": 1.4}, "ground_state": {"method": "r²SCAN", "program": "dft", "energy_above_hull_meV_per_atom": 0, "magnetic_order": "none"}, "notes_on_the_results": {"notes": ["Its heat of solution on Ge is −0.40 eV, counted from α-Ga (space group Cmce), so dissolving it gives off heat. That is for the growth of the host that favours the solute most, with a chemical potential, counted from the element at 0 K, of −0.61 eV for Ge, in equilibrium with solid Sc₅Ge₄ from the Materials Project. The heat would be 1.44 eV on Sc, in the growth that favours each. So those differences needn't be site preferences. The Ga prefers the site of Ge to that of Sc by 2.44 eV where the host is grown poorest in Ge, and the site of Ge to that of Sc by 1.22 eV where it is poorest in Sc. At saturation the heat on Ge is 0.08 eV, with chemical potentials, counted from the elements at 0 K, of −0.22 eV for Ga and −0.36 eV for Ge, in equilibrium with solid ScGa₂ from the Materials Project and solid Sc₁₁Ga₂Ge₈ (structure by analogy). That heat depends on how stable solid Sc₁₁Ga₂Ge₈ really is, for which only a predicted structure was used. The higher the heat at saturation, the less dissolves.", "With the Ga on Ge, relaxing moves the nearest atoms: 2 Ge by 0.04 Å inwards; 7 Sc by 0.01 Å outwards. The Ga ends 0.04 Å off the site, and as nearest neighbours has 2 Ge at 2.55 Å and 7 Sc at 2.80 to 3.02 Å. By the cell's stress and the host's bulk modulus, each atom of Ga would swell the crystal by 1.4 Å³, or 7% of a mean atom's volume. This state has no moments, and no run started with one on the solute.", "On Sc the Ga would change the volume by +1.4 Å³, and has 7 Ge at 2.67 to 3.28 Å.", "No site between the atoms was calculated. Each cell was relaxed again after the Ga had been pushed 0.3 Å off its place, so that no symmetry could hold it. That gained no more than 0.02 eV. A lower form may still have been missed. Zero-point motion and the entropy of vibrations are left out."]}, "run_times": {"this_property": ["Choice of a supercell: 2 s on 16 vCPUs (Intel Xeon).", "r²SCAN single point (4 atoms, 1,920 k-points): 49 s on 4 vCPUs (Intel Xeon Platinum 8488C).", "r²SCAN single point, 6 runs: from 19 s (4 atoms, 1,920 k-points) to 1.9 min (48 atoms, 160 k-points) on 16 vCPUs (AMD EPYC), summing to 6.8 min.", "r²SCAN relaxation in a fixed cell, 6 runs (48 atoms, 3×3×3 k-mesh): from 41 s (4 steps) to 2.3 min (7 steps) on 16 vCPUs (AMD EPYC), summing to 7.2 min.", "Together these used 3.8 vCPU-hours.", "Its runs, timed or not, include those on the perfect crystal, but not any shared ones behind its elements' energies and its competing phases."]}}